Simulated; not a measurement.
{"fragment": "OH", "formula": "HO", "covered_by": "O*, 6 in the cell, or 5.8 a nm²", "face": "Ir(111)", "about": "Part of a network of reactions for the thermal atomic layer deposition of Ir on itself. The slab was cut from the crystal at rev-vdW-DF2's lattice (a = 3.859 Å), and is 11.1 Å thick, with its lowest 67% of atoms held. In rev-vdW-DF2's tests of this slab with Cl, CO and an adatom, a finer k-mesh than the energies' moved an energy of adsorption by up to 0.02 eV (1.0%), a wider cell (where the site was the same) by 0.05 eV (2.3%), and more held layers by 0.06 eV (2.9%), where the percentages are of those energies' mean size.", "method": "Plane-wave PAW DFT in our DFT code. rev-vdW-DF2 made the structures and vibrations, from starts that learned potentials proposed, and r²SCAN+rVV10, optB88-vdW and RPBE are single points on those structures. optB88-vdW is close kin to rev-vdW-DF2, so their agreement shows little. RPBE has no dispersion, so it binds large fragments too weakly, to the slab and to each other. A star marks what is adsorbed. Energies are electronic, with no zero-point energy unless they say so. PET-MAD ran with D3 dispersion. The slab is Ir96, with its lowest 64 atoms held, in a cell of 1.03 nm² by 27.5 Å, with a dipole correction. Its k-mesh is 2×2 shifted for structures and 3×3 shifted for energies, which are extrapolated from a Gaussian smearing of 0.2 eV. Each energy had a search for lower electronic states. rev-vdW-DF2's also tested for a magnet, and the other methods have spin only where it found one. In a bond or a structure the slab's atoms are marked (s) and the layer's (l), and z is from the slab's highest atom under the layer alone. Atoms count as bonded within 1.22 times the sum of their covalent radii plus 0.1 Å, and hollows of different stacking aren't told apart. Wavenumbers are with the slab held still, so by the reduced mass the stretch of a bond to one of its atoms is too low, by up to about half where that atom is much the lighter. The layer is held still too, so the stretch of a heavy atom's bond to one of its light atoms can be several times too low. The layer's copies are spectators, and whatever the equation names is added to them. Every structure has that same count, which stay whole on the slab but are arranged anew, and its energy is taken against the layer alone, as its own search arranged it, which needn't be the lowest way. What is added can squeeze the spectators into the rest of a small cell, which can cost more than on a wide face at this coverage. Only a metal atom that is added, bare or in a complex, may bond to spectators, and not if one of its ligands is their like. Any other bond to one counts as another species, and so as another step. Whether such a layer would form, or last at a process's temperature, isn't tested here.", "the_layer_alone_in_rev-vdW-DF2": {"copies_by_their_bonds": {"O to 3 Ir": 6}}, "known_errors": ["Against 9 binding energies of H, O and small molecules on Ru, Rh and Ir, derived from measurements, the mean absolute error was 0.33 eV (29% of the mean size) in rev-vdW-DF2, 0.49 (43%) in r²SCAN+rVV10, 0.33 (29%) in optB88-vdW and 0.29 (25%) in RPBE. In rev-vdW-DF2, all of them were too strong. RPBE's error is mostly that of NH₃ and two alkanes, which it binds too weakly or not at all. In rev-vdW-DF2, 7 differences between them of over 0.2 eV (0.61 on average) were 25% off, and 100% had the right sign. So rev-vdW-DF2 missed our pass mark (0.2 eV and 25%, with differences under 50% off and 85% right in sign). Trends between faces are barely tested. No measured case had a halogen, a precursor or a large ligand, or was on Mo or a compound.", "That check is of clean faces. Among spectators only two values were checked, water's binding among O on Ru and CO's barrier to burning among O on Rh (with 0.44 of a layer, against the measured 0.5), and the mean absolute error was 0.18 eV (20% of the mean size) in rev-vdW-DF2, 0.33 (37%) in r²SCAN+rVV10, 0.18 (21%) in optB88-vdW and 0.27 (30%) in RPBE. These are too few for a pass.", "A lower arrangement may exist. A fragment that is no step's reactant has seldom had such a start.", "Of 161 random states and tops on covered faces, a search twice as long from another seed found one lower by over 0.1 eV for 29 (18%), by 1.12 eV at most, and only a higher one for 25. It found one for 1 of the 2 that had none.", "In 14 random cases with no spin in the narrower cells, VASP's r²SCAN+rVV10 gave the saddles' heights over their two ends within 0.008 eV of this program's on average (1.0% of their mean size), and 0.04 eV at worst."], "search": "The learned potential PET-MAD relaxed 56 starts, and then 32 changes to the lowest. Another learned potential relaxed the lowest again. DFT relaxed 5 of the proposed structures.", "reaction": "H2O(g) → OH* + 0.5 H2(g)", "its_energy_eV": {"covered": {"rev-vdW-DF2": 0.18, "r²SCAN+rVV10": 0.1, "optB88-vdW": 0.13, "RPBE": 0.61, "range": "0.51 eV, 200% of their mean size (0.08 eV without RPBE)", "signs": "agree"}, "clean": {"rev-vdW-DF2": 0.2, "r²SCAN+rVV10": 0.1, "optB88-vdW": 0.18, "RPBE": 0.67}}, "rise_from_the_clean_face_eV": {"rev-vdW-DF2": -0.02, "r²SCAN+rVV10": 0.0, "optB88-vdW": -0.05, "RPBE": -0.06, "range": "0.06 eV, of values near zero (0.05 eV without RPBE)", "signs": "too near zero to tell"}, "in_rev-vdW-DF2": {"bonded": "O to 1 Ir", "bonded_on_the_clean_face": "O to 2 Ir", "bonds_to_the_slab_Å": {"O1–Ir(s)": [1.96]}, "own_bonds_Å": {"O1–H2": 0.98}, "bader_charge_e": -0.36, "bader_charges_e": {"O1": -0.91, "H2": 0.55}, "work_function_eV": {"the_layer_alone": 6.13, "with_it": 6.12}, "wavenumbers_cm-1": "138 157 241 534 920 3583", "to_the_nearest_spectators_Å": ["H2–O(l) 2.40", "O1–O(l) 3.17", "O1–O(l) 3.20"], "structure_Å": "O1 0.00 0.00 1.90; H2 -0.07 -0.91 2.25; Ir(s) -0.02 -0.01 -0.07; O(l) -0.02 -3.06 1.18; O(l) -2.70 1.50 1.20; O(l) 2.74 1.50 1.20"}, "run_times": ["a search for a fragment's layers with the learned potential PET-MAD (114 atoms): 1,346 s on 16 vCPUs (AMD EPYC).", "anneals by molecular dynamics, and relaxations with a learned potential, and not DFT (102 atoms): 136 s on one shared H100.", "relaxations with a learned potential, and not DFT, 2 runs (102 to 104 atoms): 1 s each on one shared H100.", "rev-vdW-DF2 relaxation of a slab in our DFT code, 9 runs (102 to 104 atoms): 75 to 316 s each on 16 vCPUs (AMD EPYC).", "rev-vdW-DF2 single point on a slab in our DFT code, with a search for lower electronic states, 3 runs (102 to 104 atoms): 43 to 525 s each on 16 vCPUs (AMD EPYC).", "a search for a fragment's poses with the learned potential PET-MAD (98 atoms): 75 s on 16 vCPUs (AMD EPYC).", "a search for a fragment's poses among spectators with the learned potential PET-MAD (104 atoms): 130 s on 16 vCPUs (AMD EPYC).", "r²SCAN+rVV10 single point on a slab in our DFT code, with a search for lower electronic states, 2 runs (102 to 104 atoms): 215 to 228 s each on 16 vCPUs (AMD EPYC).", "optB88-vdW single point on a slab in our DFT code, with a search for lower electronic states, 2 runs (102 to 104 atoms): 60 to 77 s each on 16 vCPUs (AMD EPYC).", "RPBE single point on a slab in our DFT code, with a search for lower electronic states, 2 runs (102 to 104 atoms): 50 to 61 s each on 16 vCPUs (AMD EPYC).", "rev-vdW-DF2 force constants of an adsorbate by finite differences in our DFT code (104 atoms): 272 s on 16 vCPUs (AMD EPYC)."]}